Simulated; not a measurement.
{"formula": "BaIrO3", "space_group": "C2/c", "property": "phonon spectrum", "method": {"name": "harmonic phonons by finite displacements in r²SCAN", "program": "The DFT code for the forces and phonopy 4.13 for the interpolation, with our own scripts for the force constants and sums", "known_error": "In our tests on crystals that r²SCAN makes magnetic metals, the highest optical frequency at Γ, without any longitudinal shift, was typically 4% from the measured one and at worst 19% (12 crystals), but it gave a stable ferromagnet (hcp Co) a large imaginary mode in two programs."}, "notes": ["The force constants are from frozen waves at 6 distinct wavevectors, on a superlattice that is at least 11 Å across.", "The k-mesh stands for a supercell 37 Å across, and not the 48 or more that we aim at in a metal, to keep within our limits on one calculation's memory and time. The softest waves were calculated again with more k-points.", "The electrons are smeared by 0.15 eV, which weakens any anomaly that comes from the Fermi surface.", "The sums over the modes are given whether or not the crystal survives to each temperature, and leave out anharmonicity, thermal expansion, the electrons' part and the spins' part.", "The k-points can move a metal's low modes far: in our tests a denser mesh raised one by half in one metal, and made a large imaginary one real in another.", "The spectrum is that of this magnetic state, and weak moments that the real metal lacks could hide an instability.", "An instability that the Fermi surface causes between the calculated wavevectors could be missed, as could a weak one to a uniform strain.", "The Debye temperature is that of a Debye spectrum with the same mean frequency, and can lie far from the usual one, which rests on the sound waves.", "Wavevectors q are in the reciprocal axes of the conventional cell. After ≡ comes the shortest equivalent one.", "The values leave out spin–orbit coupling.", "The remaining notes are on the crystal's structure and ground state.", "The measured crystal that matches it was made under high pressure, and may be only metastable at normal pressure.", "A real form can lie above another if it is made at high pressure or temperature. DFT can also misrank two forms, as r²SCAN puts rutile above anatase, and hcp Co above bcc.", "Without a U, r²SCAN can turn an insulating oxide or halide with moments into a metal.", "The magnetic orders were compared without spin–orbit coupling, which is strong on Ir, and can change which is lowest.", "r²SCAN can give a metal moments that are too large, or that the real one lacks, and can choose the wrong order."], "caution": "Some of these results are doubtful; see the notes after them.", "structure": {"cell": {"a": 5.76, "b": 9.903, "c": 14.415, "beta": 91.91}, "sites": [["Ba", "4e", 0, 0.0039, 0.25], ["Ba", "8f", 0.0099, 0.3335, 0.5937], ["Ir", "4a", 0, 0, 0], ["Ir", "8f", 0.0102, 0.335, 0.1546], ["O", "4e", 0, 0.4858, 0.25], ["O", "8f", 0.0465, 0.1551, 0.0872], ["O", "8f", 0.2021, 0.0888, 0.9076], ["O", "8f", 0.2197, 0.4098, 0.4428], ["O", "8f", 0.2765, 0.2367, 0.7425]], "relaxed_in": "r²SCAN", "starting_structure": "a measured one from the Crystallography Open Database"}, "values": {"has_imaginary_modes": false, "highest_frequency_cm-1": 629, "optical_frequencies_at_gamma_cm-1": [39, 42, 49, 52, 65, 78, 79, 79, 85, 87, 94, 94, 96, 105, 109, 113, 113, 114, 117, 117, 119, 120, 120, 122, 123, 127, 127, 138, 142, 146, 154, 160, 178, 183, 190, 191, 194, 196, 202, 217, 218, 232, 241, 250, 250, 255, 255, 263, 269, 270, 276, 286, 292, 296, 297, 304, 324, 327, 349, 357, 360, 367, 370, 437, 438, 467, 471, 481, 482, 492, 508, 511, 527, 551, 560, 563, 570, 572, 576, 587, 591, 592, 599, 606, 606, 610, 611], "frequencies_at_zone_boundary_cm-1": {"q = (1/2, 1/2, 0)": [21, 53, 62, 66, 68, 68, 72, 74, 75, 80, 81, 85, 86, 88, 90, 92, 98, 99, 104, 106, 115, 115, 117, 118, 121, 129, 133, 141, 144, 146, 159, 161, 161, 164, 166, 172, 177, 185, 194, 195, 198, 202, 210, 213, 225, 227, 247, 248, 258, 268, 283, 286, 286, 294, 295, 303, 309, 313, 320, 328, 339, 353, 359, 362, 396, 397, 437, 438, 470, 475, 478, 478, 494, 513, 531, 544, 545, 559, 566, 573, 574, 578, 581, 586, 596, 598, 610, 619, 625, 627], "q = (1/2, 1/2, 1/2)": [25, 54, 64, 66, 70, 70, 72, 75, 75, 78, 80, 84, 86, 89, 91, 93, 93, 98, 103, 107, 111, 116, 119, 121, 121, 130, 136, 140, 145, 150, 150, 157, 157, 165, 170, 174, 178, 181, 194, 196, 199, 199, 212, 217, 218, 232, 243, 249, 262, 268, 281, 281, 289, 291, 301, 306, 307, 308, 320, 328, 339, 353, 360, 360, 395, 397, 436, 440, 469, 474, 479, 479, 502, 505, 532, 544, 548, 555, 566, 571, 576, 581, 583, 586, 590, 599, 613, 618, 625, 627], "q = (0, 0, 1/2)": [27, 27, 29, 29, 43, 43, 57, 57, 78, 78, 82, 82, 88, 88, 98, 98, 104, 104, 109, 109, 116, 116, 118, 118, 121, 121, 123, 123, 132, 132, 143, 143, 152, 152, 165, 165, 186, 186, 190, 190, 201, 201, 221, 221, 241, 241, 246, 246, 255, 255, 266, 266, 279, 279, 286, 286, 295, 295, 310, 310, 342, 342, 358, 358, 369, 369, 437, 437, 469, 469, 482, 482, 501, 501, 517, 517, 558, 558, 565, 565, 576, 576, 586, 586, 601, 601, 604, 604, 610, 610], "q = (1, 0, 0) ≡ (0, 1, 0)": [63, 64, 68, 72, 73, 74, 77, 78, 78, 80, 84, 85, 87, 92, 94, 97, 98, 99, 103, 108, 118, 119, 119, 121, 129, 130, 140, 142, 144, 157, 159, 160, 167, 171, 177, 177, 178, 185, 194, 196, 202, 203, 204, 219, 225, 239, 246, 263, 268, 274, 277, 282, 283, 290, 299, 299, 304, 316, 319, 322, 326, 334, 365, 369, 392, 393, 435, 437, 466, 475, 479, 482, 507, 519, 523, 538, 543, 561, 562, 570, 580, 584, 585, 586, 592, 594, 615, 621, 625, 629], "q = (1, 0, 1/2) ≡ (0, 1, 1/2)": [66, 66, 69, 69, 73, 73, 77, 77, 82, 82, 85, 85, 89, 89, 92, 92, 100, 100, 104, 104, 119, 119, 123, 123, 127, 127, 146, 146, 150, 150, 159, 159, 165, 165, 176, 176, 183, 183, 195, 195, 202, 202, 211, 211, 233, 233, 252, 252, 273, 273, 283, 283, 284, 284, 302, 302, 306, 306, 321, 321, 330, 330, 367, 367, 392, 392, 437, 437, 471, 471, 482, 482, 513, 513, 528, 528, 553, 553, 566, 566, 582, 582, 589, 589, 592, 592, 619, 619, 626, 626]}, "dispersion_cm-1": {"(ζ, 0, 0)": {"ζ = 0": [0, 0, 0, 39, 42, 49, 52, 65, 78, 79, 79, 85, 87, 94, 94, 96, 105, 109, 113, 113, 114, 117, 117, 119, 120, 120, 122, 123, 127, 127, 138, 142, 146, 154, 160, 178, 183, 190, 191, 194, 196, 203, 217, 218, 232, 241, 250, 250, 255, 255, 263, 269, 270, 276, 286, 292, 296, 297, 304, 324, 327, 349, 357, 360, 367, 370, 437, 438, 467, 471, 481, 482, 492, 508, 511, 527, 551, 560, 563, 570, 572, 576, 587, 591, 592, 599, 606, 606, 610, 611], "ζ = 1/2*": [41, 42, 58, 62, 65, 69, 70, 71, 73, 75, 78, 86, 86, 89, 90, 93, 97, 103, 106, 107, 110, 111, 117, 124, 125, 131, 137, 143, 148, 149, 156, 157, 161, 162, 164, 170, 179, 180, 193, 194, 202, 205, 213, 217, 230, 237, 241, 250, 254, 257, 280, 284, 289, 292, 301, 304, 305, 310, 323, 329, 342, 346, 363, 366, 394, 395, 437, 439, 472, 473, 477, 479, 505, 508, 532, 533, 547, 559, 561, 576, 576, 581, 584, 587, 593, 600, 616, 618, 623, 623], "ζ = 1": [63, 64, 68, 72, 73, 74, 77, 78, 78, 80, 84, 85, 87, 92, 94, 97, 98, 99, 103, 108, 118, 119, 119, 121, 129, 130, 140, 142, 144, 157, 159, 160, 167, 171, 177, 177, 178, 185, 194, 196, 202, 203, 204, 219, 225, 239, 246, 263, 268, 274, 277, 282, 283, 290, 299, 299, 304, 316, 319, 322, 326, 334, 365, 369, 392, 393, 435, 437, 466, 475, 479, 482, 507, 519, 523, 538, 543, 561, 562, 570, 580, 584, 585, 586, 592, 594, 615, 621, 625, 629]}, "(0, ζ, 0)": {"ζ = 0": [0, 0, 0, 39, 42, 49, 52, 65, 78, 79, 79, 85, 87, 94, 94, 96, 105, 109, 113, 113, 114, 117, 117, 119, 120, 120, 122, 123, 127, 127, 138, 142, 146, 154, 160, 178, 183, 190, 191, 194, 196, 203, 217, 218, 232, 241, 250, 250, 255, 255, 263, 269, 270, 276, 286, 292, 296, 297, 304, 324, 327, 349, 357, 360, 367, 370, 437, 438, 467, 471, 481, 482, 492, 508, 511, 527, 551, 560, 563, 570, 572, 576, 587, 591, 592, 599, 606, 606, 610, 611], "ζ = 1/2*": [38, 40, 53, 55, 60, 63, 68, 72, 76, 81, 82, 87, 89, 95, 96, 97, 103, 105, 106, 108, 113, 114, 118, 120, 122, 124, 128, 134, 138, 145, 149, 153, 155, 164, 166, 181, 182, 184, 194, 194, 199, 203, 207, 223, 229, 235, 253, 261, 265, 269, 274, 275, 278, 282, 292, 297, 298, 305, 311, 322, 324, 334, 367, 369, 377, 378, 435, 439, 469, 471, 480, 482, 507, 508, 516, 525, 542, 558, 569, 574, 575, 584, 588, 591, 594, 601, 608, 611, 615, 617], "ζ = 1": [63, 64, 68, 72, 73, 74, 77, 78, 78, 80, 84, 85, 87, 92, 94, 97, 98, 99, 103, 108, 118, 119, 119, 121, 129, 130, 140, 142, 144, 157, 159, 160, 167, 171, 177, 177, 178, 185, 194, 196, 202, 203, 204, 219, 225, 239, 246, 263, 268, 274, 277, 282, 283, 290, 299, 299, 304, 316, 319, 322, 326, 334, 365, 369, 392, 393, 435, 437, 466, 475, 479, 482, 507, 519, 523, 538, 543, 561, 562, 570, 580, 584, 585, 586, 592, 594, 615, 621, 625, 629]}, "(0, 0, ζ)": {"ζ = 0": [0, 0, 0, 39, 42, 49, 52, 65, 78, 79, 79, 85, 87, 94, 94, 96, 105, 109, 113, 113, 114, 117, 117, 119, 120, 120, 122, 123, 127, 127, 138, 142, 146, 154, 160, 178, 183, 190, 191, 194, 196, 203, 217, 218, 232, 241, 250, 250, 255, 255, 263, 269, 270, 276, 286, 292, 296, 297, 304, 324, 327, 349, 357, 360, 367, 370, 437, 438, 467, 471, 481, 482, 492, 508, 511, 527, 551, 560, 563, 570, 572, 576, 587, 591, 592, 599, 606, 606, 610, 611], "ζ = 1/4*": [14, 15, 29, 38, 39, 46, 46, 69, 78, 79, 82, 83, 85, 93, 96, 97, 101, 108, 111, 112, 114, 115, 118, 118, 119, 121, 122, 125, 129, 132, 141, 144, 148, 153, 156, 180, 181, 186, 191, 192, 199, 202, 219, 220, 235, 241, 249, 250, 253, 256, 264, 268, 273, 279, 283, 293, 295, 296, 306, 317, 334, 347, 357, 360, 368, 370, 437, 437, 467, 470, 482, 482, 494, 507, 512, 523, 554, 559, 563, 570, 572, 577, 586, 589, 596, 601, 605, 606, 610, 610], "ζ = 1/2": [27, 27, 29, 29, 43, 43, 57, 57, 78, 78, 82, 82, 88, 88, 98, 98, 104, 104, 109, 109, 116, 116, 118, 118, 121, 121, 123, 123, 132, 132, 143, 143, 152, 152, 165, 165, 186, 186, 190, 190, 201, 201, 221, 221, 241, 241, 246, 246, 255, 255, 266, 266, 279, 279, 286, 286, 295, 295, 310, 310, 342, 342, 358, 358, 369, 369, 437, 437, 469, 469, 482, 482, 501, 501, 517, 517, 558, 558, 565, 565, 576, 576, 586, 586, 601, 601, 604, 604, 610, 610]}}, "density_of_states": {"bin_width_cm-1": 40, "percent_of_modes": [1, 10, 15, 10, 9, 6, 6, 8, 4, 4, 2, 3, 4, 4, 8, 5]}, "mean_frequency_cm-1": 279, "mean_frequency_by_element_cm-1": {"Ba": 102, "Ir": 174, "O": 373}, "debye_temperature_of_the_mean_frequency_K": 535, "widest_gap_cm-1": 38, "branch_groups": [{"branches": 66, "range_cm-1": [0, 397], "kinetic_energy_percent": {"O": 47, "Ba": 27, "Ir": 26}}, {"branches": 2, "range_cm-1": [435, 440], "kinetic_energy_percent": {"O": 93}}, {"branches": 4, "range_cm-1": [466, 484], "kinetic_energy_percent": {"O": 93}}, {"branches": 18, "range_cm-1": [492, 629], "kinetic_energy_percent": {"O": 96}}], "zero_point_energy_meV_per_atom": 51.9, "vibrational_free_energy_meV_per_atom": {"50 K": 51, "100 K": 48, "200 K": 34, "298 K": 11, "600 K": -98, "1000 K": -300}, "vibrational_entropy_J_per_K_mol_atoms": {"50 K": 2.9, "100 K": 8.6, "200 K": 18.6, "298 K": 26.3, "600 K": 42.0, "1000 K": 54.3}, "isochoric_heat_capacity_J_per_K_mol_atoms": {"50 K": 5.4, "100 K": 11.1, "200 K": 17.7, "298 K": 20.8, "600 K": 23.7, "1000 K": 24.5}, "isochoric_specific_heat_at_298_K_J_per_g_K": 0.275, "mean_on_site_force_constant_N_per_m": {"Ba": 98, "Ir": 482, "O": 158}, "rms_displacement_along_one_axis_at_298_K_Å": null, "rms_displacement_along_one_axis_at_0_K_Å": null, "rms_displacement_by_axis_at_298_K_Å": null}, "measured": ["Measured on BaIrO3 (3C): Debye temperature 335 K (calorimetric, low-temperature specific heat)."], "ground_state": {"method": "r²SCAN", "program": "dft", "energy_above_hull_meV_per_atom": 36, "magnetic_order": "ferromagnetic"}, "notes_on_the_results": {"notes": ["No mode is imaginary at the wavevectors that were calculated. Between them the interpolation dips to 19i cm⁻¹ in a few modes, which is probably its own error. Calculated directly at q = (1/4, 1/4, 0), where it gave 18i, the lowest mode is 33 cm⁻¹.", "The zone's boundary is listed only where a wave doubles the cell. The softest mode there has 72% of its kinetic energy on O and 26% on Ba. O moves furthest.", "The displacements are unsettled and may be far off, and the sums at 50 to 200 K are less sure than the rest, since they rest on the longest waves, which the interpolation makes too soft.", "It's calculated as a metal, without LO–TO splitting, so if the real crystal has a gap, the top of each band of modes may be too low.", "The forces are those of its calculated ferromagnetic order at 0 K.", "The dispersion's lines are in the reciprocal axes of the conventional cell, and run from Γ up to the wave that doubles the primitive cell. A point with * is interpolated, which is least sure for the lowest branches, and can make a real mode imaginary. Here the interpolation may well make the lowest modes too soft.", "The remaining notes are on the crystal's structure and ground state.", "The crystal lies 36 meV per atom above another structure of this formula, one from our own calculations in space group Pnma.", "Spin–orbit coupling takes the ground state's density of states at the Fermi level from 0.40 to 0.48 per eV per atom.", "Spin–orbit coupling takes the ground state's largest spin moment from 0.64 to 0.29 μB."]}, "run_times": {"this_property": ["r²SCAN single point, 337 runs (spin-polarised): from 41 s (30 atoms, 96 k-points) to 11 min (60 atoms, 120 k-points) on 16 vCPUs, summing to 23 h.", "phonopy, phonon spectrum and thermal properties from given force constants (30 atoms): 3 s on 4 vCPUs (AMD EPYC).", "r²SCAN single point, 47 runs (spin-polarised): from 5.2 min (30 atoms, 224 k-points) to 29 min (120 atoms, 56 k-points) on 16 vCPUs, summing to 15 h.", "phonopy, phonon density of states from given force constants (30 atoms): 2 s on 4 vCPUs (AMD EPYC).", "phonopy, phonon dispersion from given force constants (30 atoms): 2 s on 4 vCPUs (AMD EPYC).", "Together these used 606 vCPU-hours."]}}